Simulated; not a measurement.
{"formula": "Zr2Ga3Al3", "space_group": "Pmmm", "property": "electric field gradients and quadrupole couplings", "method": {"name": "r²SCAN", "program": "dft", "known_error": "In our tests on 74 crystals, 83 quadrupole couplings of various elements lay typically 10% from the measured ones, and within 25% four times in five, though small ones can be far off."}, "notes": ["The gradients are for atoms at rest. Vzz is the tensor's principal value of largest size. A coupling is the size of eQVzz/h, for the isotope's tabulated quadrupole moment Q (Stone, IAEA, INDC(NDS)-0833, 2021). A site's number counts its element's sites in the structure's order."], "caution": "Some of these results are doubtful; see the notes after them.", "structure": {"cell": {"a": 4.039, "b": 4.075, "c": 8.255}, "sites": [["Zr", "2q", 0, 0, 0.2442], ["Ga", "1b", 0.5, 0, 0], ["Ga", "2t", 0.5, 0.5, 0.2606], ["Al", "1d", 0.5, 0, 0.5], ["Al", "1e", 0, 0.5, 0], ["Al", "1g", 0, 0.5, 0.5]], "relaxed_in": "r²SCAN", "starting_structure": "a calculated one from the Alexandria database"}, "values": {"sites": {"Zr": {"Vzz_1e21_V_per_m2": -0.21, "asymmetry": 0.99, "isotope": "91Zr", "quadrupole_coupling_size_MHz": 0.877, "highest_NQR_line_MHz": 0.232}, "Ga1": {"Vzz_1e21_V_per_m2": 7.89, "asymmetry": 0.46, "isotope": "69Ga", "quadrupole_coupling_size_MHz": 32.6, "highest_NQR_line_MHz": 16.9}, "Ga2": {"Vzz_1e21_V_per_m2": 6.88, "asymmetry": 0.13, "isotope": "69Ga", "quadrupole_coupling_size_MHz": 28.4, "highest_NQR_line_MHz": 14.3}, "Al1": {"Vzz_1e21_V_per_m2": 1.94, "asymmetry": 0.26, "Vzz_axis": "along b", "isotope": "27Al", "quadrupole_coupling_size_MHz": 6.86, "highest_NQR_line_MHz": 2.03}, "Al2": {"Vzz_1e21_V_per_m2": 2.89, "asymmetry": 0.06, "Vzz_axis": "along a", "isotope": "27Al", "quadrupole_coupling_size_MHz": 10.2, "highest_NQR_line_MHz": 3.07}, "Al3": {"Vzz_1e21_V_per_m2": 1.79, "asymmetry": 0.37, "Vzz_axis": "along a", "isotope": "27Al", "quadrupole_coupling_size_MHz": 6.36, "highest_NQR_line_MHz": 1.86}}}, "ground_state": {"method": "r²SCAN", "program": "dft", "energy_above_hull_meV_per_atom": 61, "magnetic_order": "none"}, "notes_on_the_results": {"notes": ["By Löwdin's projections, Al1's p orbital along the axis of Vzz holds 0.62 electrons, and the two across it 0.75 each on average; Al2's p orbital along the axis of Vzz holds 0.56 electrons, and the two across it 0.72 each on average; Al3's p orbital along the axis of Vzz holds 0.63 electrons, and the two across it 0.74 each on average. These counts move charge from anions to cations, so they compare only between sites with like neighbours, and to about 0.03 electron. In our tests an imbalance of under 0.2 electron followed the gradient poorly.", "At Zr, Ga1 and Ga2, a coarser mesh of k-points may change the gradient by up to a quarter, or by 0.04 × 10²¹ V/m² where it is small.", "Where the asymmetry is near 1, Vzz's sign and axis say little.", "The remaining notes are on the crystal's structure and ground state.", "Another structure of this formula, one from our own calculations in space group I4mm, lies 60 meV per atom below the crystal."]}, "run_times": {"this_property": ["r²SCAN single point with electric field gradients, 2 runs (8 atoms): 10 s (1,352 k-points) and 15 s (2,744 k-points) on 16 vCPUs (AMD EPYC).", "r²SCAN single point (8 atoms, 648 k-points): 20 s on 4 vCPUs (AMD EPYC).", "Together these used 8.0 vCPU-minutes."]}}